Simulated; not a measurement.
{"formula": "MnFe2ZnC", "space_group": "P4/mmm", "property": "magnetic ground state among collinear orders", "method": {"name": "r²SCAN", "program": "dft", "known_error": "On metals of V to Ni other than oxides and halides in our tests, it told rightly whether a magnet has a net moment or is an antiferromagnet in 82 of 96, made strong magnets' net moments 14% too large on average, and gave moments to 13 of 22 that have no magnetic order. Its competing phases and elements may have used any of our builds. Put on one zero, their energies agreed within 0.13 meV per atom in nine of ten, but about one magnetic run in fifty ended in another state."}, "notes": ["The moments are spins alone, and a site's is that within a sphere whose radius is about 0.4 of its atom's shortest bond.", "r²SCAN puts the magnetic metals Cr, Fe and Co too low in energy beside many of their compounds, so one that has been made can seem unstable, most of all where that element is among its competing phases.", "Plain r²SCAN's moments in the antiferromagnetic metals that we tested were about right where the measured ones are large, but 1 to 2 μB too high where those are about 2 μB or less. Plain r²SCAN also gives moments, small or large, to many metals that have no magnetic order."], "caution": "Some of these results are doubtful; see the notes after them.", "structure": {"cell": {"a": 3.806, "c": 3.993}, "sites": [["Mn", "1a", 0, 0, 0], ["Fe", "2e", 0, 0.5, 0.5], ["Zn", "1c", 0.5, 0.5, 0], ["C", "1b", 0, 0, 0.5]], "relaxed_in": "r²SCAN", "starting_structure": "a calculated one from the Alexandria database"}, "values": {"magnetic_order": "antiferromagnetic", "kind_of_order_is_decided_in_this_method": true, "net_moment_μB_per_formula_unit": 0.0, "site_moments_μB": {"Mn": [2.96, -2.96], "Fe": [2.28, -2.28], "Zn": [0.05, -0.05], "C": [0.14, -0.14, 0.0]}, "list_of_orders": [{"order": "the ground state's order (spins opposed in 1/4 of the Fe–Fe pairs at 2.68 Å, 1/4 of the Fe–Mn pairs at 2.76 Å and half of the Mn–Mn pairs at 4.01 Å)", "energy_meV_per_magnetic_atom": -8.8}, {"order": "parallel spins", "energy_meV_per_magnetic_atom": 0}, {"order": "spins opposed in half of the Fe–Fe pairs at 2.68 Å, half of the Fe–Mn pairs at 2.76 Å and all of the Mn–Mn pairs at 4.01 Å", "energy_meV_per_magnetic_atom": 10.6}, {"order": "spins opposed in all of the Fe–Fe pairs at 2.68 Å, half of the Fe–Mn pairs at 2.76 Å and all of the Mn–Mn pairs at 4.01 Å", "energy_meV_per_magnetic_atom": 129}, {"order": "Fe opposed to Mn (spins opposed in none of the Fe–Fe pairs at 2.68 Å, all of the Fe–Mn pairs at 2.76 Å and none of the Mn–Mn pairs at 4.01 Å)", "energy_meV_per_magnetic_atom": 130}]}, "ground_state": {"method": "r²SCAN", "program": "dft", "energy_above_hull_meV_per_atom": 89}, "notes_on_the_results": {"notes": ["By their coarse meshes of k-points, the list's energies can be several meV off.", "Spins are opposed in 1/4 of the Fe–Fe pairs at 2.69 Å and in 1/4 of the Fe–Mn pairs at 2.76 Å. The spins form (111) layers 2.2 Å apart, two up and two down.", "This is the lowest state found from 15 collinear starts. The list's distances and energies, per Mn or Fe atom, are from rougher runs with fewer k-points, on the structure relaxed from parallel spins. With the two compared states relaxed and with the full k-points, this state lies 22 meV per Mn or Fe atom below parallel spins. The list leaves out further states, from +50 up.", "In its magnetic order, a distortion strains the crystal by up to 0.8% and shifts atoms by up to 0.06 Å, which is averaged out in the structure that is given."]}}